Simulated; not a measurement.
{"formula": "CuCo2Se4", "space_group": "C2/m", "property": "plasma frequency and Fermi velocity", "method": {"name": "r²SCAN", "program": "The DFT code and BoltzTraP2 26.3.1", "known_error": "In our tests on 28 metals, its plasma frequencies missed the measured ones by 13% in the median and were mostly too high, most of all in the magnets Fe and FeSn, at 1.7 and 2.6 times the measured."}, "notes": ["BoltzTraP2 interpolated the bands from 463 irreducible k-points. The sums over the Fermi surface are at 300 K, without spin–orbit coupling. The plasma frequency is Drude's, unscreened. All electrons are taken to have one mean free path λ, which isn't calculated. Correlations that make electrons heavier are left out."], "structure": {"cell": {"a": 12.345, "b": 3.607, "c": 6.141, "beta": 118.84}, "sites": [["Cu", "2a", 0, 0, 0], ["Co", "4i", 0.2539, 0, 0.2435], ["Se", "4i", 0.1355, 0, 0.8004], ["Se", "4i", 0.3603, 0, 0.6917]], "relaxed_in": "r²SCAN", "starting_structure": "a calculated one from the Alexandria database"}, "values": {"plasma_frequency_eV": 2.81, "rms_fermi_velocity_1e5_m_per_s": 3.57, "resistivity_times_mean_free_path_1e-16_ohm_m2": 26.0, "lowest_plasma_frequency_eV": 2.14, "highest_plasma_frequency_eV": 3.14, "resistivity_times_mean_free_path_along_best_axis_1e-16_ohm_m2": 21.3, "resistivity_times_mean_free_path_along_worst_axis_1e-16_ohm_m2": 44.2}, "ground_state": {"method": "r²SCAN", "program": "dft", "energy_above_hull_meV_per_atom": 97, "magnetic_order": "none"}, "notes_on_the_results": {"notes": ["The plasma frequency is 3.14 eV along b, 3.05 at 23° from [101] and 2.14 at 18° from [10−1], with a root mean square of 2.81. On their own k-mesh, these sums have 0.41 states per eV and atom at the Fermi level.", "The resistivity times λ is 21.3 × 10⁻¹⁶ Ω m² at 20° from [101], 21.7 along b and 44.2 at 21° from c, with a harmonic mean of 26.0.", "The remaining notes are on the crystal's structure and ground state.", "The crystal lies 97 meV per atom above another structure of this formula, one built by analogy with a form of CuRh₂Se₄, in space group Fd-3m."]}, "run_times": {"this_property": ["r²SCAN single point with band energies, 3 runs (7 atoms, 384 k-points): from 10 s (bands at 176 k-points) to 20 s (bands at 320 k-points) on 16 vCPUs (Intel Xeon), summing to 45 s.", "BoltzTraP2, band interpolation and Boltzmann transport, 2 runs (7 atoms, 4 bands): 3 s (176 irreducible k-points) and 4 s (463 irreducible k-points) on 4 vCPUs (AMD EPYC).", "Together these used 12 vCPU-minutes."]}}